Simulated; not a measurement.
{"formula": "Ba4HfP4", "space_group": "P-43n", "property": "electric field gradients and quadrupole couplings", "method": {"name": "r²SCAN+rVV10", "program": "dft", "known_error": "In our tests on 74 crystals, 83 quadrupole couplings of various elements lay typically 10% from the measured ones, and within 25% four times in five, though small ones can be far off."}, "notes": ["The gradients are for atoms at rest. Vzz is the tensor's principal value of largest size. A coupling is the size of eQVzz/h, for the isotope's tabulated quadrupole moment Q (Stone, IAEA, INDC(NDS)-0833, 2021). A site's number counts its element's sites in the structure's order.", "Spin–orbit coupling is left out, which can move the gradients at and beside Hf. In our tests it moved some heavy elements' by next to nothing, and Bi's in Bi₂Se₃ by over half.", "The remaining notes are on the crystal's structure and ground state.", "The gap in r²SCAN+rVV10 is typically 20 to 30% too narrow, by our tests."], "structure": {"cell": {"a": 13.317}, "sites": [["Ba", "8e", 0.1511, 0.1511, 0.1511], ["Ba", "24i", 0.0895, 0.3492, 0.8621], ["Hf", "2a", 0, 0, 0], ["Hf", "6c", 0.25, 0.5, 0], ["P", "8e", 0.3921, 0.3921, 0.3921], ["P", "24i", 0.1066, 0.3529, 0.6145]], "relaxed_in": "r²SCAN+rVV10", "starting_structure": "a guess, made by putting other elements into another crystal's structure, and relaxing or resizing it with learned potentials"}, "values": {"sites": {"Ba1": {"Vzz_1e21_V_per_m2": -1.13, "asymmetry": 0.0, "Vzz_axis": "along ⟨111⟩ (towards a neighbouring Hf)", "isotope": "137Ba", "quadrupole_coupling_size_MHz": 6.46, "highest_NQR_line_MHz": 3.23}, "Ba2": {"Vzz_1e21_V_per_m2": -2.62, "asymmetry": 0.79, "Vzz_axis": "at 42° to its shortest bond (to P)", "isotope": "137Ba", "quadrupole_coupling_size_MHz": 14.9, "highest_NQR_line_MHz": 8.21}, "Hf1": {"Vzz_1e21_V_per_m2": 0.0}, "Hf2": {"Vzz_1e21_V_per_m2": 5.34, "asymmetry": 0.0, "isotope": "177Hf", "quadrupole_coupling_size_MHz": 435, "highest_NQR_line_MHz": 93.3}, "P1": {"Vzz_1e21_V_per_m2": -3.04, "asymmetry": 0.0}, "P2": {"Vzz_1e21_V_per_m2": -3.1, "asymmetry": 0.1}}}, "ground_state": {"method": "r²SCAN+rVV10", "program": "dft", "energy_above_hull_meV_per_atom": 0, "magnetic_order": "none"}, "run_times": {"this_property": ["r²SCAN+rVV10 single point with electric field gradients (72 atoms, 3×3×3 k-mesh): 2.4 min on 16 vCPUs (Intel Xeon)."]}}